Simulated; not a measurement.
{"formula": "Cs3GaAs2", "space_group": "P2_1/c", "property": "refractive index and optical absorption", "method": {"name": "r²SCAN+rVV10 by independent particles, moved to HSE06's gap, without excitons, local fields, phonons or spin–orbit coupling", "program": "dft", "known_error": "In our tests on 54 crystals with direct gaps over 1.2 eV, it missed the refractive index measured below the gap by 3% on average, while Abbe numbers were about a quarter too high, and absorption near the edge was often only half the measured."}, "notes": ["The onsets share the error of HSE06's gap. In our tests on 150 semiconductors to which it gave 1 to 4 eV, HSE06 missed the measured gap by 0.3 eV on average, and was up to about 1 eV too narrow in ionic ones.", "The remaining notes are on the crystal's structure and ground state.", "The gap in r²SCAN+rVV10 is typically 20 to 30% too narrow, by our tests."], "caution": "Some of these results are doubtful; see the notes after them.", "values": {"refractive_index_at_long_wavelengths": 2.47, "electronic_permittivity": 6.13, "refractive_index_at_589_nm": 3.01, "refractive_index_at_589_nm_by_polarisation": {"at 14° from a": 2.48, "along b": 3.14, "at 23° from c": 3.34}, "birefringence_at_long_wavelengths": 0.45, "birefringence_at_589_nm": 0.863, "abbe_number": null, "onset_of_direct_absorption_at_1_per_μm_eV": 1.67, "onset_above_band_gap_eV": 0.16, "onset_of_direct_absorption_at_10_per_μm_eV": 2.38, "direct_absorption_at_589_nm_per_μm": 3.8, "efficiency_of_an_ideal_solar_cell_0.5_μm_thick_by_direct_absorption_percent": 25.3}, "structure": {"cell": {"a": 11.248, "b": 8.791, "c": 19.309, "beta": 98.74}, "sites": [["Cs", "4e", 0.0789, 0.0425, 0.2441], ["Cs", "4e", 0.1561, 0.5188, 0.9694], ["Cs", "4e", 0.2608, 0.0837, 0.9246], ["Cs", "4e", 0.293, 0.1249, 0.6609], ["Cs", "4e", 0.3568, 0.7369, 0.2919], ["Cs", "4e", 0.3775, 0.5705, 0.613], ["Ga", "4e", 0.0476, 0.62, 0.5557], ["Ga", "4e", 0.4622, 0.0552, 0.4237], ["As", "4e", 0.0433, 0.1573, 0.0664], ["As", "4e", 0.1072, 0.6978, 0.1407], ["As", "4e", 0.3993, 0.141, 0.309], ["As", "4e", 0.491, 0.7064, 0.9691]], "relaxed_in": "r²SCAN+rVV10", "starting_structure": "a measured one from the Crystallography Open Database"}, "ground_state": {"method": "r²SCAN+rVV10", "program": "dft", "energy_above_hull_meV_per_atom": 0, "magnetic_order": "none"}, "notes_on_the_results": {"notes": ["Every transition is moved up by 0.35 eV, which makes the least direct gap 1.53 eV, as in HSE06. The band gap in HSE06 is 1.50 eV, and without phonons nothing is absorbed between the two.", "The transition across r²SCAN+rVV10's least direct gap, at Γ, is weak: its Kane energy 2|p|²/m is 0.32 eV, as a mean over polarisations. The first transition at that point whose mean Kane energy is 1 eV or more lies 1.03 eV higher.", "Some polarisation reaches 1 per μm at 1.62 eV, and at 2.12 eV all of them do, a spread of 0.50 eV. The first polarisation lies along b and the last at 4° from a, 90° apart.", "Up to 9 eV, the mean ε₂, smoothed by 0.1 eV, has a peak of 7.9 at 4.5 eV.", "Light of 589 nm lies above the direct gap, so the index there is the real part of a complex one, which we haven't tested and which can change fast with the wavelength. The mean index rises by 0.5097 from 656 to 486 nm, for an Abbe number of 4.0, which doesn't count, since the crystal absorbs at or near those wavelengths.", "Sunlight (AM1.5G) offers 28.8 mA/cm² above the band gap of 1.50 eV, of which a film 500 nm thick on a mirror, with no reflection at its front, absorbs 22.9. With only the radiative loss of a perfect absorber with that gap, a film's efficiency would be 25.3%."]}, "run_times": {"this_property": ["HSE06 single point with band energies (48 atoms, 4 k-points, bands at 1 k-point): 63 s on 32 vCPUs (Intel Xeon).", "r²SCAN+rVV10 single point with independent-particle optics (48 atoms, 12 k-points, 593 bands, k·p interpolation between the k-points): 2.7 min on 16 vCPUs (Intel Xeon).", "r²SCAN+rVV10 single point with independent-particle optics (48 atoms, 12 k-points, 1 k-point for the optics, 83 empty bands): 2.5 min on 16 vCPUs (Intel Xeon).", "Together these used 2.0 vCPU-hours."]}}